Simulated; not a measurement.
{"material": "amorphous SiO₂/largely crystalline HfO₂ with an oxide layer of 75% Ce and 25% Gd", "family": "dipole layers between amorphous silica and largely crystalline hafnia", "design": {"dopant": "Ce", "codopant": "Gd", "share": 25}, "added_cations_1e14_per_cm2": {"Ce": 5.44, "Gd": 1.81}, "method": "Learned potentials made this structure. NEP89 quenched the two films, and PET-MAD relaxed them, and then, with every mass set to 25 u, melted the middle of the stack at 5000 K, held it at 3200 K for 4.5 ps, cooled it to 1400 K in 9 ps and then to 100 K, and relaxed it. r²SCAN in VASP at 420 eV (PAW, Γ point, dipole correction) then relaxed it for up to 12 steps, towards 0.12 eV/Å. Atoms tagged 0 stayed where the potentials put them, and those tagged 2 moved as one body. A threshold shift is the vacuum step of a blank, which is the same stack with a layer of HfO₂, less this stack's. The learned potential is poor for open 4f shells, so it melted Y in place of Gd, and only the DFT relaxation tells the two apart. There Gd is trivalent, with its 4f electrons held in the core, so their levels are left out of the gap. Our DFT code has no PAW file of Eu, Gd or Yb with 4f in the core, so VASP calculated these cells. The undoped ones are our DFT code's.", "check_against_measurements": "This method missed its check: for six elements, differences between mean shifts were 0.32 V off, where 0.25 was allowed and predicting no change gives 0.44. That supports a large change's direction, and not its size. The other quantities are unchecked. No measured shift was compared for Ce. Measured with Gd alone, in other stacks: about −0.35 V from a cap of unknown dose, though +0.11 V without the gate's silicon overlayer (Caraveo-Frescas et al., Applied Physics Letters, 2012).", "limits": "There is no silicon channel, gate metal or fixed charge, and the layer was put at the interface by hand. The potentials have no explicit long-range electrostatics. PET-MAD's energies favour large dipoles more than r²SCAN's do, so it probably exaggerates differences between layers. The slab's free faces can set its gap. The melt's height is fixed by an assumed volume for each oxide, which the added thickness mostly repeats.", "note": "This is one small glass. Its step scatters from glass to glass by 0.6 to 1.2 V, depending on the layer, so only the mean of many is a prediction. A state's shares are of its weight inside VASP's PAW spheres, and another division would give other shares.", "zero_of_the_shifts": "The blank only adds HfO₂ to HfO₂, which should shift nothing, yet its vacuum step lies 0.26 ± 0.05 V from that of the stack with no layer, for an unknown cause. So the zero of these shifts is unsure by about that much, and those from the blank were mostly more negative than the measured ones.", "threshold_shift_of_all_cells_V": {"mean": -0.508, "standard_error": 0.065, "cells": 121, "mean_from_the_stack_with_no_layer": -0.233}, "r2SCAN": {"vacuum_step_hafnia_less_silica_eV": -0.703, "slab_gap_eV": 1.587, "highest_filled_state_shares": {"O": 0.89, "Si": 0.0, "Hf": 0.03, "Ce": 0.07, "Gd": 0.01}, "lowest_empty_state_shares": {"O": 0.01, "Si": 0.0, "Hf": 0.0, "Ce": 0.99, "Gd": 0.0}, "threshold_shift_V": 0.249, "largest_force_left_eV_per_angstrom": 0.156, "dopants": {"Ce": {"effective_coordination_number": 4.65, "oxygen_bond_angstrom": 2.219, "share_of_its_oxygens_on_Si": 0.42, "share_of_its_oxygens_on_Hf": 0.58}, "Gd": {"effective_coordination_number": 6.06, "oxygen_bond_angstrom": 2.354, "share_of_its_oxygens_on_Si": 0.27, "share_of_its_oxygens_on_Hf": 0.73}}, "Si_O_Si_bridges": 41, "oxygens_on_one_Si": 14, "O_O_bonds": 0}, "structure_from_the_learned_potentials": {"cell_angstrom": [10.5, 10.5, 30.0], "elements": "O O Si Si Si O O O Si O O Si O O Si O Si O Si Si O O O O O Si O Si O O O O Si O Si Si O O Si O O O O Si O O O O O O Si O O Si O O O O O O Si O Si O Si Si O O O Si Si O O O O O O O Hf O O Hf O Hf O Hf Hf O Hf O Hf Hf O O Hf O O O Hf O O O O O O Hf O O Hf O O Hf O O Hf O Hf O Hf O Hf Hf Hf O Hf O Hf O O O Hf O O O O O O O O O Hf O O Hf Ce O O O Ce O O Ce O Gd O Ce O O Ce O O O Ce O Gd O O", "tags": "11100011100110011011101000011110000000100010011110101111001111101011100022111121112122111221121122212221122111211111211112212211121212112211111211111111111111111111111", "positions_angstrom": [[5.254, 8.787, 10.605], [9.133, 10.24, 11.202], [0.705, 6.636, 11.242], [5.177, 0.056, 7.105], [10.236, 8.836, 7.491], [8.065, 0.122, 8.804], [0.635, 7.722, 14.961], [10.426, 1.319, 9.519], [8.092, 0.759, 11.968], [1.141, 4.42, 7.885], [4.697, 5.555, 5.925], [3.812, 2.353, 11.148], [8.581, 2.295, 11.689], [2.021, 5.082, 5.52], [1.091, 3.98, 6.319], [4.643, 10.468, 17.882], [5.568, 7.413, 11.414], [6.965, 6.523, 7.068], [9.46, 0.009, 9.66], [4.792, 4.76, 9.721], [1.106, 6.378, 9.679], [5.476, 10.496, 8.668], [5.218, 6.113, 10.488], [4.266, 1.364, 6.706], [8.49, 2.088, 7.076], [3.159, 6.142, 6.05], [2.283, 10.496, 5.735], [5.463, 10.367, 10.304], [0.599, 2.844, 13.659], [4.277, 0.822, 10.865], [6.508, 0.917, 16.267], [9.384, 10.019, 6.695], [2.674, 8.983, 6.249], [4.204, 9.258, 6.826], [2.622, 1.268, 6.719], [8.585, 3.684, 6.732], [8.774, 4.814, 7.912], [2.877, 6.382, 7.638], [1.54, 1.183, 9.757], [6.706, 0.15, 6.499], [2.934, 7.616, 5.367], [1.292, 8.655, 7.08], [2.296, 2.417, 10.479], [8.154, 0.487, 7.226], [1.854, 2.555, 6.14], [7.17, 7.271, 11.75], [3.182, 4.791, 9.598], [5.548, 6.541, 15.222], [4.94, 3.329, 10.466], [9.471, 7.399, 7.298], [7.733, 3.542, 12.357], [7.084, 4.106, 6.141], [7.59, 4.681, 11.183], [6.061, 10.105, 17.103], [6.7, 0.369, 11.24], [1.708, 10.386, 10.718], [10.009, 3.853, 5.886], [5.543, 4.683, 8.288], [4.783, 7.371, 12.798], [8.119, 6.731, 9.473], [8.126, 6.201, 10.996], [3.617, 2.767, 12.699], [1.531, 9.602, 12.11], [2.164, 1.002, 8.278], [6.822, 7.413, 15.724], [2.068, 5.464, 8.701], [8.458, 4.313, 13.6], [0.57, 10.35, 13.209], [8.388, 0.441, 13.524], [8.352, 6.4, 7.931], [6.032, 5.204, 6.815], [10.206, 9.215, 9.072], [9.261, 3.206, 22.989], [1.755, 10.067, 22.37], [9.655, 1.609, 20.956], [10.467, 7.864, 17.51], [1.073, 1.456, 16.15], [7.362, 6.506, 19.352], [3.198, 8.467, 22.818], [7.539, 4.266, 20.99], [2.86, 9.2, 12.869], [6.013, 7.362, 20.607], [9.84, 8.55, 24.633], [5.824, 3.608, 21.884], [1.786, 1.472, 24.295], [2.967, 1.43, 22.632], [4.731, 1.748, 19.025], [4.933, 5.646, 21.792], [10.143, 1.304, 14.496], [4.015, 3.249, 22.785], [8.572, 1.288, 22.784], [0.463, 10.422, 20.565], [2.832, 5.081, 17.255], [6.696, 4.623, 23.529], [5.811, 10.27, 21.716], [5.378, 4.86, 17.786], [9.652, 6.9, 22.748], [7.098, 7.614, 24.56], [5.823, 6.487, 23.608], [6.083, 3.724, 15.405], [9.766, 10.042, 22.493], [1.39, 3.422, 22.495], [1.867, 8.518, 24.449], [5.075, 9.175, 20.053], [1.943, 9.958, 19.107], [0.512, 6.793, 24.208], [1.609, 6.682, 22.51], [1.761, 1.573, 20.891], [3.42, 8.568, 18.987], [2.375, 4.89, 20.721], [1.778, 4.898, 24.518], [4.567, 4.932, 15.961], [9.892, 0.004, 18.712], [7.338, 9.887, 18.087], [1.699, 3.2, 16.995], [2.744, 8.345, 16.885], [8.606, 5.11, 22.75], [2.937, 6.134, 14.98], [1.482, 6.62, 16.593], [0.572, 4.751, 16.056], [0.966, 6.695, 20.58], [2.909, 5.043, 22.809], [0.398, 3.255, 24.189], [0.618, 3.196, 18.664], [8.268, 8.41, 23.155], [9.782, 1.29, 24.477], [0.447, 3.2, 20.623], [10.164, 5.094, 20.942], [6.719, 1.801, 22.085], [7.265, 10.204, 23.153], [3.625, 5.06, 19.113], [9.802, 5.081, 24.53], [3.28, 2.85, 18.281], [5.282, 8.258, 22.371], [7.32, 6.719, 22.186], [2.747, 8.063, 20.894], [3.828, 6.634, 23.87], [4.194, 10.391, 23.056], [1.95, 6.716, 18.821], [7.451, 8.928, 20.925], [6.974, 4.468, 19.008], [4.493, 1.206, 20.894], [4.561, 6.828, 19.219], [0.574, 10.14, 24.083], [0.848, 9.81, 17.088], [4.587, 10.449, 14.514], [1.614, 5.703, 12.173], [8.384, 3.854, 17.792], [9.605, 8.594, 13.895], [6.639, 2.224, 18.834], [7.693, 8.02, 14.503], [5.257, 1.892, 14.466], [5.904, 8.659, 16.348], [8.322, 1.462, 17.652], [7.821, 6.512, 16.604], [8.552, 4.495, 15.707], [9.633, 6.32, 11.577], [6.422, 2.749, 12.874], [3.906, 8.314, 14.455], [9.746, 10.083, 15.637], [3.325, 3.333, 15.364], [5.051, 3.773, 20.007], [2.066, 4.237, 13.631], [8.95, 2.362, 15.701], [8.681, 8.342, 18.909], [0.732, 8.197, 11.758], [10.395, 8.367, 20.38]]}, "structure_after_r2SCAN": {"cell_angstrom": [10.5, 10.5, 30.0], "elements": "O O Si Si Si O O O Si O O Si O O Si O Si O Si Si O O O O O Si O Si O O O O Si O Si Si O O Si O O O O Si O O O O O O Si O O Si O O O O O O Si O Si O Si Si O O O Si Si O O O O O O O Hf O O Hf O Hf O Hf Hf O Hf O Hf Hf O O Hf O O O Hf O O O O O O Hf O O Hf O O Hf O O Hf O Hf O Hf O Hf Hf Hf O Hf O Hf O O O Hf O O O O O O O O O Hf O O Hf Ce O O O Ce O O Ce O Gd O Ce O O Ce O O O Ce O Gd O O", "tags": "11100011100110011011101000011110000000100010011110101111001111101011100022111121112122111221121122212221122111211111211112212211121212112211111211111111111111111111111", "positions_angstrom": [[5.256, 8.746, 10.601], [9.136, 10.224, 11.192], [0.678, 6.566, 11.234], [5.177, 0.056, 7.105], [10.236, 8.836, 7.491], [8.065, 0.122, 8.804], [0.577, 7.483, 14.887], [10.42, 1.324, 9.517], [8.077, 0.699, 11.978], [1.141, 4.42, 7.885], [4.697, 5.555, 5.925], [3.811, 2.318, 11.132], [8.546, 2.25, 11.746], [2.021, 5.082, 5.52], [1.091, 3.98, 6.319], [4.529, 10.336, 17.789], [5.577, 7.384, 11.432], [6.965, 6.523, 7.068], [9.459, 0.009, 9.654], [4.79, 4.743, 9.72], [1.09, 6.36, 9.671], [5.476, 10.496, 8.668], [5.21, 6.081, 10.517], [4.266, 1.364, 6.706], [8.49, 2.088, 7.076], [3.159, 6.142, 6.05], [2.283, 10.496, 5.735], [5.456, 10.329, 10.298], [0.534, 2.702, 13.673], [4.272, 0.784, 10.874], [6.434, 0.713, 16.14], [9.384, 10.019, 6.695], [2.674, 8.983, 6.249], [4.204, 9.258, 6.826], [2.622, 1.268, 6.719], [8.585, 3.684, 6.732], [8.774, 4.814, 7.912], [2.877, 6.382, 7.638], [1.53, 1.164, 9.756], [6.706, 0.15, 6.499], [2.934, 7.616, 5.367], [1.292, 8.655, 7.08], [2.296, 2.398, 10.47], [8.154, 0.487, 7.226], [1.854, 2.555, 6.14], [7.186, 7.241, 11.744], [3.182, 4.782, 9.588], [5.512, 6.273, 15.261], [4.928, 3.304, 10.457], [9.471, 7.399, 7.298], [7.656, 3.485, 12.38], [7.084, 4.106, 6.141], [7.54, 4.629, 11.202], [5.905, 9.938, 16.994], [6.691, 0.318, 11.243], [1.674, 10.368, 10.729], [10.009, 3.853, 5.886], [5.543, 4.683, 8.288], [4.839, 7.343, 12.845], [8.11, 6.697, 9.48], [8.105, 6.137, 10.992], [3.591, 2.699, 12.69], [1.487, 9.519, 12.085], [2.164, 1.002, 8.278], [6.709, 7.274, 15.696], [2.068, 5.464, 8.701], [8.367, 4.26, 13.633], [0.549, 10.228, 13.228], [8.367, 0.317, 13.52], [8.352, 6.4, 7.931], [6.032, 5.204, 6.815], [10.206, 9.215, 9.072], [9.001, 2.83, 22.948], [1.495, 9.691, 22.329], [9.41, 1.242, 20.904], [10.359, 7.606, 17.411], [0.981, 1.243, 16.131], [7.116, 6.125, 19.366], [2.938, 8.091, 22.778], [7.295, 3.882, 21.0], [2.826, 9.043, 12.785], [5.8, 7.038, 20.589], [9.58, 8.174, 24.592], [5.566, 3.232, 21.898], [1.526, 1.096, 24.254], [2.707, 1.054, 22.591], [4.519, 1.48, 19.03], [4.667, 5.244, 21.788], [10.108, 1.153, 14.51], [3.755, 2.873, 22.744], [8.312, 0.911, 22.743], [0.206, 10.042, 20.549], [2.682, 4.818, 17.222], [6.436, 4.247, 23.488], [5.549, 9.912, 21.699], [5.193, 4.559, 17.803], [9.392, 6.524, 22.707], [6.838, 7.237, 24.519], [5.563, 6.111, 23.567], [5.994, 3.532, 15.441], [9.506, 9.666, 22.452], [1.13, 3.046, 22.454], [1.607, 8.142, 24.408], [4.807, 8.853, 20.004], [1.748, 9.606, 19.135], [0.252, 6.417, 24.168], [1.349, 6.306, 22.469], [1.506, 1.204, 20.855], [3.18, 8.169, 19.023], [2.129, 4.528, 20.678], [1.518, 4.521, 24.477], [4.448, 4.72, 15.981], [9.748, -0.3, 18.654], [7.177, 9.624, 17.964], [1.507, 2.992, 17.003], [2.605, 8.069, 16.913], [8.346, 4.734, 22.709], [2.855, 5.897, 14.972], [1.341, 6.376, 16.579], [0.386, 4.555, 16.101], [0.708, 6.322, 20.545], [2.649, 4.667, 22.768], [0.138, 2.879, 24.148], [0.374, 2.846, 18.61], [8.008, 8.034, 23.114], [9.522, 0.914, 24.436], [0.213, 2.825, 20.592], [9.933, 4.714, 20.897], [6.47, 1.431, 22.066], [7.005, 9.827, 23.112], [3.411, 4.715, 19.109], [9.542, 4.705, 24.489], [3.063, 2.588, 18.272], [5.022, 7.882, 22.33], [7.058, 6.355, 22.154], [2.489, 7.666, 20.877], [3.568, 6.257, 23.829], [3.934, 10.015, 23.016], [1.717, 6.366, 18.79], [7.169, 8.584, 20.879], [6.742, 4.116, 19.053], [4.263, 0.876, 20.872], [4.335, 6.474, 19.24], [0.314, 9.764, 24.042], [0.749, 9.58, 17.118], [4.308, 10.3, 14.634], [1.582, 5.631, 12.168], [8.182, 3.646, 17.798], [9.539, 8.44, 13.875], [6.438, 1.927, 18.786], [7.625, 7.808, 14.473], [5.128, 1.741, 14.447], [5.712, 8.517, 16.184], [8.205, 1.222, 17.642], [7.718, 6.569, 16.735], [8.329, 4.297, 15.758], [9.614, 6.218, 11.572], [6.347, 2.682, 12.874], [3.775, 8.175, 14.461], [9.688, 9.88, 15.581], [3.257, 3.126, 15.322], [4.833, 3.43, 19.999], [2.014, 4.112, 13.618], [8.878, 2.206, 15.683], [8.442, 7.938, 18.713], [0.66, 8.135, 11.718], [10.154, 7.991, 20.295]]}, "run_times": ["melt and quench of 2 cells with the learned potential PET-MAD, 64 runs (167 atoms): 2,707 to 6,148 s each on 4 vCPUs (AMD EPYC, Intel Xeon).", "r²SCAN relaxation in VASP, 127 runs (167 atoms): 1,610 to 22,745 s each on 16 vCPUs (AMD EPYC, Intel Xeon).", "HSE06 single point in VASP, 4 runs (167 atoms): 1,684 to 2,945 s each on 16 vCPUs (AMD EPYC, Intel Xeon).", "r²SCAN relaxation in VASP, with no result as it passed its time limit: 24,004 s on 16 vCPUs (Intel Xeon)."]}